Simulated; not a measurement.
{"material": "amorphous Ge₃₀Si₂₈Se₄₂", "nominal_atomic_percent": {"Ge": 30.0, "Se": 42.0, "Si": 28.0}, "how_its_cells_were_made": "A learned potential (a NEP) cooled 6 melts of about 100 atoms (starting temperature 1200 K) at 0.7 K/ps, under 0.3 GPa, and another, PET-MAD, annealed them. VASP, in r²SCAN+rVV10 without spin, then relaxed each glass's atoms and volume at 0 K. The melts were cooled under a load, which was chosen to bring six trial glasses near their measured densities. So fast a quench leaves more disorder than a real glass has, and the composition may really crystallise or unmix.", "cells": 6, "density": {"method": "The volume that VASP's r²SCAN+rVV10 gave after the learned potential's quench.", "known_error": "It was about 4% under the measured density in 32 chalcogenide glasses and films.", "g_per_cm3": 4.06}, "thermal_conductivity": {"method": "Calculated by the harmonic theory of Allen and Feldman, in r²SCAN+rVV10 without spin, by our plane-wave PAW DFT code. That relaxed each cell's atoms again at its volume, to 0.003 eV/Å, and found its force constants by perturbation theory, at 300 eV and Γ. They were interpolated to 4×4×4 wavevectors, with the long-ranged forces of the Born charges. Those forces are left out in cells 2 and 4, where the filled and empty levels at that k-point, which may be a defect's, lie within 0.5 eV, and the levels there are smeared by 0.05 eV. A mode's diffusivity sums its couplings to the others by the heat flux, and we gave that sum's delta function a Gaussian's standard deviation of 0.53 to 0.55 meV, which is four spacings of the lower half of the modes. The modes have Bose–Einstein statistics, and the structure is frozen at every temperature. Anharmonicity, the long free paths of sound waves, any electrons' heat and a film's interfaces are left out.", "known_error": "It usually reads low, and it failed its check on changes. For about 35 chalcogenide glasses and films at room temperature, it gave a median of about 0.75 of the measured value, and 0.6 to 1.15 for eight in ten. Most bulk selenides read about 0.7, as did Ge₂Sb₂Te₅, the best-measured film, while one laboratory's films and two Te-rich glasses mostly read high. It followed the changes among bulk Ge–Ga–Se glasses, but among like tellurides it did worse than assuming none. Other temperatures are unchecked, and many such glasses soften or crystallise below 600 K.", "numerical_tests": "In tests on about ten chalcogenide cells, another k-point moved the value at 300 K by up to 4%, and the recommended 500 eV by about 1% at most. Leaving out the Born charges' forces lowered it by 2 to 6%. VASP's force constants, with our own sum, gave 7% more in one cell. Twice the atoms moved GeSe₂'s by −1 ± 3%.", "at_300_k_w_per_m_k": 0.223, "its_standard_error_over_the_cells": 0.002, "by_cell_at_300_k_w_per_m_k": {"1": 0.223, "2": 0.223, "3": 0.214, "4": 0.218, "5": 0.226, "6": 0.23}, "thermal_diffusivity_at_300_k_mm2_per_s": 0.153, "by_temperature_w_per_m_k": {"100 K": 0.189, "150 K": 0.207, "200 K": 0.215, "250 K": 0.22, "300 K": 0.223, "400 K": 0.225, "500 K": 0.227, "600 K": 0.227}}, "minimum_thermal_conductivity": {"method": "Cahill and Pohl's formula, for comparison, with the speeds of sound from Voigt's averages of VASP's r²SCAN+rVV10 elastic constants. For those a learned potential proposed how the ions follow a strain.", "known_error": "It reads high. For about 35 chalcogenides, the value at 300 K was a median 1.3 times the measured one, and 1.1 to 2.1 for eight in ten. Such cells' Young's moduli average about 14% under the measured ones, so the speeds are probably a little low.", "longitudinal_and_transverse_speeds_km_per_s": [3.55, 2.05], "at_300_k_w_per_m_k": 0.47, "at_high_temperature_w_per_m_k": 0.49}, "thermodynamics": {"method": "Our harmonic sums over the same r²SCAN+rVV10 modes of our DFT code, at constant volume.", "known_error": "They weren't checked against measurements. They leave out anharmonicity, expansion, the glass transition and the configurational entropy.", "heat_capacity_j_per_g_k": {"100 K": 0.226, "150 K": 0.287, "200 K": 0.323, "250 K": 0.345, "300 K": 0.359, "400 K": 0.374, "500 K": 0.382, "600 K": 0.386}, "vibrational_entropy_at_300_k_j_per_k_and_mole_of_atoms": 33.4, "zero_point_energy_mev_per_atom": 37.5}, "vibrations": {"method": "Our sums over the same harmonic r²SCAN+rVV10 modes and Allen–Feldman diffusivities of our DFT code, with the cells pooled. A participation ratio is 1 where all atoms share a mode's energy equally.", "known_error": "They weren't checked against measurements. In four cells of various glasses, VASP's wavenumbers agreed within about 5 cm⁻¹ (root mean square). So small a cell describes the lowest band poorly, and overstates a localised mode's participation ratio.", "columns": ["per cent of the modes", "their mean diffusivity in mm²/s", "per cent of the conductivity at 300 K", "their mean participation ratio at Γ", "per cent of the infrared intensity at Γ, by the Born charges of cells 1, 3, 5 and 6"], "by_wavenumber_per_cm": {"0 to 50": [7.5, 0.467, 25.2, 0.3, 0.7], "50 to 100": [21.8, 0.256, 40.0, 0.4, 4.2], "100 to 150": [17.9, 0.162, 20.5, 0.41, 5.5], "150 to 200": [9.9, 0.099, 6.7, 0.28, 6.7], "200 to 250": [11.1, 0.045, 3.3, 0.18, 9.7], "250 to 300": [6.8, 0.022, 0.9, 0.1, 7.2], "300 to 350": [3.9, 0.013, 0.3, 0.07, 7.4], "350 to 400": [8.6, 0.033, 1.6, 0.09, 31.0], "400 to 450": [7.8, 0.028, 1.1, 0.08, 19.9], "450 to 500": [3.9, 0.011, 0.2, 0.05, 7.2], "500 to 550": [0.6, 0.001, 0.0, 0.03, 0.4]}}, "dielectric_response": {"method": "Perturbation theory in r²SCAN+rVV10 by our DFT code, on one shifted k-point, with the ions' part from the harmonic modes at Γ. One soft mode can dominate that part in a cell, so these are medians over cells 1, 3, 5 and 6.", "known_error": "These weren't checked against measurements, and defect levels in a quenched cell's gap can inflate them. In 99 chalcogenide cells the electronic constant was a median 6% above that of a method in VASP, and the static one 9%. In cells 1, 3, 5 and 6, the program warned that the k-points may be too few for this response.", "electronic_dielectric_constant": 10.2, "static_dielectric_constant": 14.0, "mean_born_charges_e": {"Ge": 0.84, "Se": -1.62, "Si": 1.52}}, "run_times": ["r²SCAN+rVV10 relaxation, perturbation theory with a field and Allen–Feldman sums in our DFT code, 4 runs (100 atoms): 673 to 759 s each on 16 vCPUs (AMD EPYC).", "r²SCAN+rVV10 relaxation, perturbation theory and Allen–Feldman sums in our DFT code, 2 runs (100 atoms): 480 to 732 s each on 16 vCPUs (AMD EPYC)."]}